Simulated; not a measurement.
{"formula": "InN", "space_group": "P6_3mc", "property": "Seebeck coefficient against doping and temperature", "of": {"carriers": "electrons"}, "method": {"name": "Boltzmann equation at a constant relaxation time, on HSE06's bands with spin–orbit coupling, as our own script fitted them to its levels and r²SCAN's", "program": "The DFT code and BoltzTraP2 26.3.1", "known_error": "In our tests on five undoped semimetals at 300 K, it had the wrong sign in two, and missed the measured coefficients by 8 to 79 μV/K, while it gave another, Fe₂VAl, a false gap of about 1 eV. In our tests on 16 doped crystals with gaps under 1 eV in r²SCAN, it missed 66 measured coefficients by 20 μV/K in the median, and nine in ten by under 70."}, "notes": ["BoltzTraP2 interpolated the bands from 109 k-points that symmetry leaves distinct, and misses further points near the edges by about 1 meV.", "Each mass is that of one parabolic band with as many electrons and the same conductivity or Seebeck coefficient. Those are of the electrons alone, and count the undoped crystal's own among them.", "The values without an axis are for grains of all orientations side by side.", "While one sign of carrier conducts, the coefficient depends on how the relaxation time changes with energy, and not on its length. The second set of values has scattering in proportion to the density of states, which in doped crystals missed measurements by more, nearly always falling short, and sometimes had the wrong sign.", "The highest power factor is sought among the dopings of 10¹⁷ to 10²¹ per cm³ that give the coefficient the carriers' own sign, and leave the Fermi level within 0.5 eV of the gap.", "Doping only moves the Fermi level in the static crystal's bands, which is crude at 10²¹ per cm³. Phonon drag and polarons are left out, and whether the crystal can be so doped or so heated isn't calculated."], "caution": "Some of these results are doubtful; see the notes after them.", "structure": {"cell": {"a": 3.548, "c": 5.722}, "sites": [["In", "2b", "1/3", "2/3", 0], ["N", "2b", "1/3", "2/3", 0.3794]], "relaxed_in": "r²SCAN", "starting_structure": "a measured one from the Crystallography Open Database"}, "values": {"net_doping_per_cm3": [1e+18, 1e+19, 1e+20, 1e+21], "seebeck_coefficient_microvolt_per_K": {"300 K": [-164, -52, null, null], "600 K": [-253, -101, null, null], "900 K": [-287, -144, null, null]}, "seebeck_coefficient_with_scattering_by_density_of_states_microvolt_per_K": {"300 K": [-112, -19, null, null], "600 K": [-189, -46, null, null], "900 K": [-228, -77, null, null]}, "seebeck_coefficient_by_axis_microvolt_per_K": {"a": {"300 K": [-164, -52, null, null], "600 K": [-252, -101, null, null], "900 K": [-286, -143, null, null]}, "c": {"300 K": [-164, -52, null, null], "600 K": [-254, -102, null, null], "900 K": [-289, -145, null, null]}}, "conductivity_over_relaxation_time_1e18_per_ohm_m_s": {"300 K": [0.36, 2.7, null, null], "600 K": [0.32, 2.6, null, null], "900 K": [0.33, 2.4, null, null]}, "conductivity_over_relaxation_time_by_axis_1e18_per_ohm_m_s": {"a": {"300 K": [0.35, 2.7, null, null], "600 K": [0.31, 2.5, null, null], "900 K": [0.32, 2.4, null, null]}, "c": {"300 K": [0.37, 2.9, null, null], "600 K": [0.33, 2.7, null, null], "900 K": [0.35, 2.5, null, null]}}, "undoped_seebeck_coefficient_microvolt_per_K": {"600 K": -468, "900 K": -299}, "undoped_seebeck_coefficient_with_scattering_by_density_of_states_microvolt_per_K": {"600 K": -490, "900 K": -303}, "undoped_seebeck_coefficient_by_axis_microvolt_per_K": {"a": {"600 K": -465, "900 K": -296}, "c": {"600 K": -475, "900 K": -304}}, "undoped_conductivity_over_relaxation_time_1e18_per_ohm_m_s": {"600 K": 0.0093, "900 K": 0.14}, "undoped_conductivity_over_relaxation_time_by_axis_1e18_per_ohm_m_s": {"a": {"600 K": 0.0091, "900 K": 0.14}, "c": {"600 K": 0.0096, "900 K": 0.15}}, "undoped_carriers_of_each_sign_per_cm3": {"600 K": 2.7e+16, "900 K": 4.7e+17}, "fermi_level_above_the_conduction_band_bottom_eV": {"300 K": [0.04, 0.2, null, null], "600 K": [-0.01, 0.18, null, null], "900 K": [-0.06, 0.16, null, null]}, "conductivity_mass_in_electron_masses": {"300 K": [0.079, 0.1, null, null], "600 K": [0.089, 0.11, null, null], "900 K": [0.1, 0.12, null, null]}, "seebeck_mass_in_electron_masses": {"300 K": [0.07, 0.081, null, null], "600 K": [0.075, 0.085, null, null], "900 K": [0.081, 0.089, null, null]}, "highest_power_factor_over_relaxation_time_1e10_W_per_m_K2_s": {"300 K": 0.99, "600 K": 2.7, "900 K": 5.1}, "doping_at_that_power_factor_per_cm3": {"300 K": 2e+18, "600 K": 5e+18, "900 K": 1e+19}, "seebeck_coefficient_at_that_power_factor_microvolt_per_K": {"300 K": -134, "600 K": -134, "900 K": -126}, "gap_of_these_bands_eV": 0.68}, "ground_state": {"method": "r²SCAN", "program": "dft", "energy_above_hull_meV_per_atom": 0, "magnetic_order": "none"}, "notes_on_the_results": {"notes": ["The bands are r²SCAN's, corrected by a fit to HSE06's own levels at 69 k-points. Near the edges the fit misses a point that is left out of it by about 4 meV, on average.", "The bands have a gap of 0.68 eV, against a gap of 0.07 eV in r²SCAN with spin–orbit coupling.", "Within 0.3 eV of their bottom, the conduction bands have minima at Γ (one valley).", "The undoped crystal's own electrons and holes change the coefficient by 10 μV/K or more up to 10¹⁸ per cm³ at 900 K, and the second set's often at heavier doping and lower temperature too. Those values hang on the gap, and on giving electrons and holes the same relaxation time.", "The undoped values hang on the gap, and the coefficient above all on the assumption that electrons and holes have the same relaxation time. At 600 K they hold only for a perfect crystal, since a real one's defects can outnumber so few carriers. At 300 K the gap is too wide for the sums to give them.", "A null Seebeck coefficient at one doping is where the Fermi level would lie over 0.5 eV beyond the gap, which wasn't calculated.", "The remaining notes are on the crystal's structure and ground state.", "In r²SCAN, a gap as narrow as this crystal's is often half the real one, or less."]}, "run_times": {"this_property": ["r²SCAN+SOC single point with band energies, 7 runs (4 atoms, 1,008 k-points): from 27 s (bands at 10 k-points) to 51 s (bands at 64 k-points) on 4 vCPUs, summing to 4.2 min.", "Gaussian-process model of a hybrid's correction to the bands, 3 runs: 2 s each on 4 vCPUs (AMD EPYC), summing to 6 s.", "HSE06+SOC single point with band energies, 2 runs (4 atoms, 144 k-points, light settings): 3.0 min (bands at 20 k-points) and 4.4 min (bands at 28 k-points) on 16 vCPUs (AMD EPYC).", "BoltzTraP2, band interpolation and Boltzmann transport (4 atoms, 12 bands, 109 irreducible k-points): 55 s on 4 vCPUs (AMD EPYC).", "BoltzTraP2, band interpolation and search for valleys (4 atoms, 12 bands, 109 irreducible k-points): 39 s on 4 vCPUs (AMD EPYC).", "Together these used 2.4 vCPU-hours."]}}